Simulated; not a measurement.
{"formula": "Fr4K2BiSb", "space_group": "P-6m2", "property": "electric field gradients and quadrupole couplings", "method": {"name": "r²SCAN+rVV10", "program": "dft", "known_error": "In our tests on 74 crystals, 83 quadrupole couplings of various elements lay typically 10% from the measured ones, and within 25% four times in five, though small ones can be far off."}, "notes": ["The gradients are for atoms at rest. Vzz is the tensor's principal value of largest size. A coupling is the size of eQVzz/h, for the isotope's tabulated quadrupole moment Q (Stone, IAEA, INDC(NDS)-0833, 2021, and for Bi arXiv:2503.19488). A site's number counts its element's sites in the structure's order. The gradients are calculated with harder PAW data than usual, which can change the gradients at elements other than Bi by about a tenth.", "Spin–orbit coupling is left out, which can move the gradients at and beside Bi and Sb. In our tests it moved some heavy elements' by next to nothing, and Bi's in Bi₂Se₃ by over half.", "The remaining notes are on the crystal's structure and ground state.", "Nearly all the compounds of Fr from which the hull is built are copies of like elements' compounds, so a missing competing phase is likelier than usual.", "Without spin–orbit coupling, the gap in r²SCAN+rVV10 of a compound of Pb, Bi or Po can be far wider than the real one, as it is in PbTe and Bi₂Te₃.", "With spin–orbit coupling a gap in r²SCAN+rVV10 is usually too narrow, so it needn't be nearer the real one than the gap without."], "values": {"sites": {"Fr1": {"Vzz_1e21_V_per_m2": -8.18, "asymmetry": 0.0}, "Fr2": {"Vzz_1e21_V_per_m2": -10.1, "asymmetry": 0.0}, "K1": {"Vzz_1e21_V_per_m2": 3.56, "asymmetry": 0.0, "isotope": "39K", "quadrupole_coupling_size_MHz": 5.19, "highest_NQR_line_MHz": 2.6}, "K2": {"Vzz_1e21_V_per_m2": 3.64, "asymmetry": 0.0, "isotope": "39K", "quadrupole_coupling_size_MHz": 5.31, "highest_NQR_line_MHz": 2.66}, "Bi": {"Vzz_1e21_V_per_m2": 7.48, "asymmetry": 0.0, "Vzz_axis": "along c", "isotope": "209Bi", "quadrupole_coupling_size_MHz": 76.3, "highest_NQR_line_MHz": 12.7}, "Sb": {"Vzz_1e21_V_per_m2": 2.27, "asymmetry": 0.0, "isotope": "121Sb", "quadrupole_coupling_size_MHz": 29.9, "highest_NQR_line_MHz": 8.96}}}, "structure": {"cell": {"a": 6.267, "c": 12.349}, "sites": [["Fr", "2g", 0, 0, 0.3365], ["Fr", "2h", "1/3", "2/3", 0.1672], ["K", "1e", "2/3", "1/3", 0], ["K", "1f", "2/3", "1/3", 0.5], ["Bi", "1a", 0, 0, 0], ["Sb", "1d", "1/3", "2/3", 0.5]], "relaxed_in": "r²SCAN+rVV10", "starting_structure": "a guess, made by putting other elements into another crystal's structure, with its cell estimated from like compounds, by learned potentials and a fit to DFT's volumes"}, "ground_state": {"method": "r²SCAN+rVV10", "program": "dft", "energy_above_hull_meV_per_atom": 8, "magnetic_order": "none"}, "notes_on_the_results": {"notes": ["By Löwdin's projections, Bi's p orbital along the axis of Vzz holds 1.56 electrons, and the two across it 1.57 each on average. These counts move charge from anions to cations, so they compare only between sites with like neighbours, and to about 0.03 electron. In our tests an imbalance of under 0.2 electron followed the gradient poorly.", "The remaining notes are on the crystal's structure and ground state.", "Spin–orbit coupling takes the ground state's density of states at the Fermi level from 0.00 to 0.53 per eV per atom."]}, "run_times": {"this_property": ["r²SCAN+rVV10 single point with electric field gradients (8 atoms, 108 k-points, 800 eV cutoff): 1.9 min on 4 vCPUs (Intel Xeon).", "r²SCAN+rVV10 single point (8 atoms, 108 k-points): 47 s on 4 vCPUs (Intel Xeon).", "Together these used 11 vCPU-minutes."]}}